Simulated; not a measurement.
{"formula": "Mn5Ir", "space_group": "Amm2", "property": "magnetic ground state among collinear orders", "method": {"name": "r²SCAN", "program": "dft", "known_error": "On metals of V to Ni other than oxides and halides in our tests, it told rightly whether a magnet has a net moment or is an antiferromagnet in 82 of 96, made strong magnets' net moments 14% too large on average, and gave moments to 13 of 22 that have no magnetic order. Its competing phases and elements may have used any of our builds. Put on one zero, their energies agreed within 0.13 meV per atom in nine of ten, but about one magnetic run in fifty ended in another state."}, "notes": ["The moments are spins alone, and a site's is that within a sphere whose radius is about 0.4 of its atom's shortest bond.", "A label such as Mn3 counts that element's sites, in the structure's order.", "The values with spin–orbit coupling rest on a further run, with no atom moved and the spins started along c. All the others leave it out.", "Plain r²SCAN's moments in the antiferromagnetic metals that we tested were about right where the measured ones are large, but 1 to 2 μB too high where those are about 2 μB or less. Plain r²SCAN also gives moments, small or large, to many metals that have no magnetic order.", "r²SCAN's large moments on Mn made several metals' volumes over 5% too large in our tests."], "caution": "Some of these results are doubtful; see the notes after them.", "structure": {"cell": {"a": 4.429, "b": 8.331, "c": 4.619}, "sites": [["Mn", "2a", 0, 0, 0], ["Mn", "4d", 0, 0.1651, 0.4677], ["Mn", "4e", 0.5, 0.1701, 0.8465], ["Ir", "2b", 0.5, 0, 0.3502]], "relaxed_in": "r²SCAN", "starting_structure": "a calculated one from the Alexandria database"}, "values": {"magnetic_order": "antiferromagnetic", "kind_of_order_is_decided_in_this_method": true, "net_moment_μB_per_formula_unit": 0.0, "site_moments_μB": {"Mn3": [3.7, -3.7], "Mn1": [3.69, -3.69], "Mn2": [3.64, -3.64], "Ir": [0.16, -0.16]}, "with_spin_orbit": {"sizes_of_spin_moments_μB": {"Mn": 3.67, "Ir": 0.14}}, "without_it_on_the_same_k_points": {"sizes_of_spin_moments_μB": {"Mn": 3.68, "Ir": 0.16}}, "list_of_orders": [{"order": "the ground state's order (spins opposed in 2/3 of the Mn–Mn pairs at 2.71 Å, 2/3 at 2.78 Å and none at 4.33 Å)", "energy_meV_per_magnetic_atom": -140}, {"order": "spins opposed in 53% of the Mn–Mn pairs at 2.71 Å, all at 2.78 Å and none at 4.33 Å", "energy_meV_per_magnetic_atom": -125}, {"order": "spins opposed in 53% of the Mn–Mn pairs at 2.71 Å, all at 2.78 Å and all at 4.33 Å", "energy_meV_per_magnetic_atom": -98}, {"order": "spins opposed in 2/5 of the Mn–Mn pairs at 2.71 Å, all at 2.78 Å and all at 4.33 Å", "energy_meV_per_magnetic_atom": -83}, {"order": "spins opposed in 4/5 of the Mn–Mn pairs at 2.71 Å, none at 2.78 Å and none at 4.33 Å", "energy_meV_per_magnetic_atom": 0}]}, "ground_state": {"method": "r²SCAN", "program": "dft", "energy_above_hull_meV_per_atom": 29}, "notes_on_the_results": {"notes": ["By their coarse meshes of k-points, the list's energies can be several meV off.", "The crystal's relaxation began in space group P-62m with 6 atoms in the primitive cell, and didn't keep that symmetry.", "Another structure of this formula, one from Alexandria in space group Cmmm, lies 17 meV per atom below the crystal.", "Spins are opposed in all of the Mn1–Mn2 pairs at 2.56 Å and in all of the Mn2–Mn3 pairs at 2.66 Å. The spins form alternating (010) layers, 1.4 Å apart. In the usual hexagonal axes of the undistorted crystal, they are (100) layers.", "This is the lowest state found from 16 collinear starts. The list's distances and energies, per Mn, are from rougher runs with fewer k-points, on the structure relaxed from parallel spins. With the two compared states relaxed and with the full k-points, this state lies 169 meV per Mn below the state that parallel spins led to. Some spins of a parallel start turned over by themselves, so there is no relaxed parallel state to compare with. The list leaves out further states, from −66 up.", "By our own fit to the orders' energies, the couplings compete. So a non-collinear order, which this search leaves out, may be lower."]}}